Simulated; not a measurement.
{"formula": "LaRu2B2", "space_group": "Fddd", "property": "electron–phonon coupling and superconductivity", "method": {"name": "Harmonic phonons and their coupling to the electrons by linear response in r²SCAN, without spin–orbit coupling, and then the isotropic Eliashberg equations, with an assumed μ* of 0.13, the conventional value (arXiv:cond-mat/9604124), which we take at the phonons' root mean square energy", "program": "dft", "known_error": "In our tests on 39 superconductors it gave 0.3 to 5.5 times the measured transition temperature, and typically 1.3 times, on 20 its λ was typically 1.5 times the value inferred from experiment, and a few metals that hardly superconduct, or don't, got transitions of up to 12 K."}, "notes": ["The mesh of phonons stands for a supercell 11 Å wide. The electrons' smearing of 0.4 eV, with which the phonons were calculated, can hide a weak charge-density wave. For the sums over the Fermi surface, the phonons and their coupling were interpolated onto a much denser mesh.", "Our own script gets the gap at 0 K, which is Δ and not 2Δ, from the isotropic transition by Mitrović's fit, the coherence length from that gap, and the penetration depth from λ and the plasma energy, as means over directions for a crystal without defects."], "caution": "Some of these results are doubtful; see the notes after them.", "values": {"electron_phonon_coupling_lambda": 0.4, "lambda_by_the_element_that_moves": {"La": 0.12, "Ru": 0.15, "B": 0.12}, "three_lowest_branches_share_of_lambda_percent": 21, "most_strongly_coupled_share_of_the_zone_that_gives_half_of_lambda_percent": 44, "superconducting_temperature_K": 0.31, "superconducting_temperature_at_other_mu_star_K": {"0.10": 0.75, "0.16": 0.1}, "superconducting_temperature_anisotropic_K": 0.41, "superconducting_temperature_by_mcmillans_formula_K": 0.4, "superconducting_temperature_by_allen_and_dynes_formula_K": 0.4, "superconducting_gap_meV": 0.047, "london_penetration_depth_nm": 85, "coherence_length_nm": 1100, "sommerfeld_coefficient_with_phonon_enhancement_mJ_per_K2_per_mol_of_formula_units": 6.2, "states_of_both_spins_at_fermi_level_per_eV_per_atom": 0.38, "plasma_energy_eV": 2.8, "root_mean_square_fermi_speed_1e6_m_per_s": 0.34, "coupling_weighted_logarithmic_mean_phonon_energy_meV": 21, "coupling_weighted_root_mean_square_phonon_energy_meV": 34, "lambda_times_mean_square_phonon_energy_meV2": 460, "phonon_energy_below_which_half_of_lambda_lies_meV": 18, "highest_phonon_energy_meV": 90}, "structure": {"origin_choice": 2, "cell": {"a": 6.502, "b": 9.17, "c": 10.144}, "sites": [["La", "8a", 0.125, 0.125, 0.125], ["Ru", "16g", 0.125, 0.125, 0.4883], ["B", "16f", 0.125, 0.4471, 0.125]], "relaxed_in": "r²SCAN", "starting_structure": "a calculated one from the Open Quantum Materials Database"}, "ground_state": {"method": "r²SCAN", "program": "dft", "energy_above_hull_meV_per_atom": 0, "magnetic_order": "none"}, "notes_on_the_results": {"notes": ["The anisotropic transition temperature is from equations that let the gap vary over the Fermi surface, and follow the density of states away from the Fermi level. At a quarter of that temperature, the middle 90% of the states at the Fermi level have gaps of 0.033 to 0.075 meV, a spread of 75% of their mean. With a transition under 1 K, that spread is unsure, and isn't among the values.", "With an eighth of the points on the mesh for the Fermi surface, λ comes out within 1%, and the transition within 0.1 K. The full mesh's density of states is within 3% of the converged one. The phonons' own mesh wasn't refined."]}, "run_times": {"this_property": ["r²SCAN single point, 2 runs (10 atoms): 7 s (4×4×4 k-mesh) and 23 s (576 k-points) on 4 vCPUs (AMD EPYC).", "r²SCAN relaxation (10 atoms, 256 k-points, 2 steps): 7 s on 16 vCPUs (AMD EPYC).", "r²SCAN DFPT electron–phonon coupling with its ground state, Boltzmann resistivity and Eliashberg equations (10 atoms, 6×6×6 k-mesh, 2×2×2 q-mesh, 16×16×16 fine k- and q-mesh): 18 min on 60 vCPUs (Intel Xeon).", "Together these used 18 vCPU-hours."]}}